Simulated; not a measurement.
{"material": "Pt₂Sn₃ on 6H-SiC(0001)", "family": "contacts to silicon carbide", "design": {"semiconductor": "6H-SiC", "face": "(0001)", "contact": "Pt2Sn3"}, "name": "Pt₂Sn₃ on 6H-SiC(0001)", "semiconductor": "6H-SiC", "semiconductor_face": "(0001)", "contact": "Pt2Sn3", "contact_structure": "relaxed from COD 1522860", "contact_space_group": "P6_3/mmc", "spin": "none, so any magnetic order is left out", "terminating_element": null, "segregated_element": null, "method": "Periodic cells of alternating semiconductor and contact, each with two interfaces and its own orientation of the contact, which takes the strain. The learned potential PET-MAD chose each cell's endings and arrangement. Our DFT code then relaxed all but the semiconductor's middle in r²SCAN (PAW, 480 eV). A barrier joins r²SCAN's Fermi level to the bulk's HSE06 band edges through the electrostatic potential in that middle, with spin–orbit coupling in the valence edge. It is the named face's, and the interface energy is the mean of that face's and the opposite one's. The interface energy is against the bulk semiconductor and the strained contact, whose strain energy is the learned potential's, at the chemical potentials given, which are in the middle of any range that is left free, and against the pure element for any added atoms. That with no reservoir has each cell at the potentials that favour it least, of those that the two crystals allow. A relaxation has settled once its forces are under 0.12 eV/Å and the next step promises under 0.03 eV, or once they are under 0.35 eV/Å and two steps have gained under 0.03 eV.", "check_against_measurements": {"summary": "This method failed its comparison with measurements on such contacts. Against 8 published barriers of cleanly laid or reacted contacts on bare 6H-SiC, it was 0.39 eV off (root mean square), and 0.18 eV too high on average. Seven more, on oxygen-covered 3C-SiC, were 0.71 eV too low. Over all 15, the difference between two contacts was 0.51 eV off, which is worse than the 0.41 eV of predicting none, and had the right sign in only 12 of 23 pairs that differ by 0.2 eV or more. Most compounds, and interface energies, are unchecked. The calculated gaps are 0.11 to 0.14 eV under the measured ones in Hara's thesis (Kyoto University). So these values are this method's, and aren't known to be a real contact's.", "properties": {}}, "notes": ["on this polar face the barrier is rough, as the potential's slope in the semiconductor's middle is followed in a straight line to the face", "every interface is clean and at 0 K; the search lets the outer 3 to 4 Å of each crystal mix, which for a reactive metal can take up most or all of the contact, as that may be only 11 Å thick", "the search is short and can miss the lowest arrangement, and the barriers have no image lowering or band bending", "the k-mesh is shifted to leave out the zone's centre, so states at a band's very edge aren't sampled; a negative barrier means that the Fermi level lies in the band, and its size is rough", "VASP supplied the band edges' small steps from the k-mesh to the true extrema, and the spin–orbit shift", "the search could add or remove outer atoms, so the element that meets the contact needn't be the one that usually ends this face"], "electron_barrier_eV": 1.38, "hole_barrier_eV": 1.53, "hse06_band_gap_eV": 2.91, "interface_energy_J_per_m2": 1.15, "interface_energy_with_no_reservoir_J_per_m2": 1.9, "values_are": "means over the cells", "cells_without_a_result": 0, "barrier_standard_error_eV": 0.19, "barrier_standard_error_is": "from the 0.27 eV by which such a contact's cells usually scatter", "chemical_potentials_against_the_elements_eV": {"Si": -0.36, "C": -0.36, "Pt": -0.73, "Sn": -0.49}, "cells": [{"contact_face": "(0001)", "contact_strains_percent": [5.6, 5.6], "area_angstrom2": 73.8, "formula": "C81Pt35Si91Sn44", "electron_barrier_eV": 1.34, "hole_barrier_eV": 1.57, "interface_energy_J_per_m2": 1.27, "rough_electron_barrier_at_the_opposite_face_eV": 1.09, "k_mesh": [4, 4, 1], "largest_force_eV_per_angstrom": 0.091, "relaxation_settled": true, "thickest_mixed_layer_angstrom": 0.3, "contact_atoms": 79, "contact_atoms_over_3.6_angstrom_from_the_semiconductors": 60, "structure_from_the_learned_potential": {"lattice_angstrom": [[9.23, 0.0, 0.0], [-4.615, 7.993, 0.0], [5.809, -3.374, 48.964]], "species": ["Pt", "Pt", "Pt", "Pt", "Sn", "Sn", "Sn", "Sn", "Pt", "Pt", "Pt", "Pt", "Pt", "Pt", "Si", "Si", "Si", "Si", "Si", "Si", "Si", "Si", "Si", "C", "C", "C", "C", "C", "C", "C", "C", "C", "Si", "Si", "Si", "Si", "Si", "Si", "Si", "Si", "Si", "C", "C", "C", "C", "C", "C", "C", "C", "C", "Si", "Si", "Si", "Si", "Si", "Si", "Si", "Si", "Si", "C", "C", "C", "C", "C", "C", "C", "C", "C", "Si", "Si", "Si", "Si", "Si", "Si", "Si", "Si", "Si", "C", "C", "C", "C", "C", "C", "C", "C", "C", "Si", "Si", "Si", "Si", "Si", "Si", "Si", "Si", "Si", "C", "C", "C", "C", "C", "C", "C", "C", "C", "Si", "Si", "Si", "Si", "Si", "Si", "Si", "Si", "Si", "C", "C", "C", "C", "C", "C", "C", "C", "C", "Si", "Si", "Si", "Si", "Si", "Si", "Si", "Si", "Si", "C", "C", "C", "C", "C", "C", "C", "C", "C", "Si", "Si", "Si", "Si", "Si", "Si", "Si", "Si", "Si", "C", "C", "C", "C", "C", "C", "C", "C", "C", "Si", "Si", "Si", "Si", "Si", "Si", "Si", "Si", "Si", "C", "C", "C", "C", "C", "C", "C", "C", "C", "Si", "Si", "Si", "Si", "Si", "Si", "Si", "Si", "Si", "Pt", "Si", "Pt", "Pt", "Pt", "Pt", "Sn", "Sn", "Sn", "Sn", "Sn", "Sn", "Sn", "Sn", "Pt", "Pt", "Pt", "Pt", "Sn", "Sn", "Sn", "Sn", "Sn", "Sn", "Sn", "Sn", "Pt", "Pt", "Pt", "Pt", "Sn", "Sn", "Sn", "Sn", "Pt", "Pt", "Pt", "Pt", "Sn", "Sn", "Sn", "Sn", "Sn", "Sn", "Sn", "Sn", "Pt", "Pt", "Pt", "Pt", "Sn", "Sn", "Sn", "Sn", "Pt", "Pt", "Pt", "Pt", "Sn", "Sn", "Sn", "Sn", "Sn", "Sn", "Sn", "Sn"], "cartesian_positions_angstrom": [[2.104, 2.098, -16.515], [-0.204, 6.091, -16.524], [6.783, 2.122, -16.383], [4.392, 6.072, -16.145], [4.26, 0.67, -15.508], [2.088, 4.754, -15.465], [-0.13, 1.05, -15.315], [-2.228, 4.673, -15.313], [1.482, 2.702, -13.684], [0.003, 5.254, -13.686], [4.896, 4.283, -13.649], [3.083, 7.426, -13.652], [5.843, 1.599, -13.645], [-3.267, 6.994, -13.582], [1.943, 0.885, -12.318], [-1.334, 6.566, -12.32], [-0.318, 3.367, -12.266], [2.98, 3.841, -12.259], [1.742, 5.985, -12.262], [4.331, 6.052, -12.24], [7.722, 1.209, -12.212], [6.447, 3.417, -12.208], [4.348, 0.732, -12.148], [1.55, 0.885, -10.436], [-1.534, 6.227, -10.436], [-0.002, 3.551, -10.397], [4.587, 6.2, -10.395], [3.078, 3.536, -10.389], [1.526, 6.225, -10.391], [7.686, 0.896, -10.365], [6.158, 3.544, -10.363], [4.628, 0.894, -10.308], [-3.08, 7.102, -9.81], [0.017, 1.775, -9.772], [-1.53, 4.455, -9.77], [1.531, 4.436, -9.766], [3.058, 7.107, -9.757], [4.608, 4.422, -9.756], [3.073, 1.773, -9.746], [-0.003, 7.102, -9.747], [6.154, 1.776, -9.72], [-3.081, 7.102, -7.906], [0.008, 1.775, -7.881], [-1.535, 4.448, -7.88], [3.073, 7.106, -7.874], [1.534, 4.438, -7.876], [4.614, 4.437, -7.874], [3.071, 1.779, -7.863], [-0.001, 7.099, -7.864], [6.157, 1.778, -7.848], [0.002, -0.001, -7.245], [-3.077, 5.331, -7.245], [3.071, -0.003, -7.242], [3.073, 5.327, -7.239], [-1.531, 2.668, -7.236], [1.537, 2.665, -7.23], [0.0, 5.327, -7.23], [6.15, -0.003, -7.226], [4.612, 2.663, -7.225], [-0.0, -0.001, -5.352], [7.694, 2.666, -5.346], [6.152, 5.33, -5.351], [-1.542, 7.991, -5.349], [1.536, 2.665, -5.342], [-0.001, 5.328, -5.342], [1.537, 7.992, -5.34], [4.613, 2.665, -5.34], [3.075, 5.328, -5.348], [3.077, 7.104, -4.718], [6.154, 1.777, -4.717], [4.614, 4.442, -4.718], [-3.078, 7.105, -4.718], [-0.0, 1.776, -4.717], [-1.539, 4.441, -4.717], [-0.002, 7.105, -4.717], [3.074, 1.775, -4.717], [1.538, 4.441, -4.715], [3.077, 7.105, -2.831], [6.153, 1.776, -2.831], [4.615, 4.441, -2.831], [-3.077, 7.105, -2.831], [0.0, 1.776, -2.831], [-1.538, 4.441, -2.831], [0.0, 7.105, -2.831], [3.077, 1.776, -2.831], [1.538, 4.441, -2.831], [1.538, 6.217, -2.204], [4.615, 0.888, -2.204], [3.077, 3.553, -2.204], [4.615, 6.217, -2.204], [7.692, 0.888, -2.204], [6.153, 3.553, -2.204], [-1.538, 6.217, -2.204], [1.538, 0.888, -2.204], [0.0, 3.553, -2.204], [1.538, 6.217, -0.317], [4.615, 0.888, -0.317], [3.077, 3.553, -0.317], [4.615, 6.217, -0.317], [7.692, 0.888, -0.317], [6.153, 3.553, -0.317], [-1.538, 6.217, -0.317], [1.538, 0.888, -0.317], [0.0, 3.553, -0.317], [0.0, 0.0, 0.314], [7.692, 2.664, 0.314], [6.153, 5.329, 0.314], [-1.538, 7.993, 0.314], [1.538, 2.664, 0.314], [0.0, 5.329, 0.314], [1.538, 7.993, 0.314], [4.615, 2.664, 0.314], [3.077, 5.329, 0.314], [0.0, 0.0, 2.206], [7.692, 2.664, 2.206], [6.153, 5.329, 2.206], [-1.538, 7.993, 2.206], [1.538, 2.664, 2.206], [0.0, 5.329, 2.206], [1.538, 7.993, 2.206], [4.615, 2.664, 2.206], [3.077, 5.329, 2.206], [1.538, 6.217, 2.831], [4.615, 0.888, 2.831], [3.077, 3.553, 2.831], [4.615, 6.217, 2.831], [7.692, 0.888, 2.831], [6.153, 3.553, 2.831], [-1.538, 6.217, 2.831], [1.538, 0.888, 2.831], [0.0, 3.553, 2.831], [1.538, 6.218, 4.738], [4.606, 0.886, 4.727], [3.07, 3.546, 4.727], [4.617, 6.223, 4.722], [7.697, 0.888, 4.722], [6.151, 3.552, 4.71], [-1.534, 6.223, 4.716], [1.539, 0.89, 4.711], [0.007, 3.555, 4.716], [3.078, 7.106, 5.363], [6.15, 1.77, 5.329], [4.607, 4.442, 5.329], [-3.067, 7.116, 5.342], [0.013, 1.78, 5.342], [-1.534, 4.444, 5.32], [-0.004, 7.107, 5.37], [3.062, 1.768, 5.369], [1.539, 4.438, 5.37], [-1.537, 4.444, 7.189], [4.604, 4.441, 7.202], [6.147, 1.769, 7.202], [0.024, 1.787, 7.226], [-3.056, 7.122, 7.226], [3.08, 7.11, 7.268], [3.049, 1.762, 7.278], [1.534, 4.44, 7.281], [-0.005, 7.105, 7.281], [-1.532, 2.66, 7.78], [-3.079, 5.339, 7.781], [4.602, 2.658, 7.81], [0.027, 0.017, 7.859], [-0.019, 5.32, 7.884], [3.083, 5.32, 7.889], [6.146, 0.012, 7.89], [1.532, 2.676, 7.958], [-1.533, 7.985, 7.958], [7.703, 2.651, 9.624], [-3.084, 5.347, 9.626], [4.585, 2.651, 9.659], [0.064, 0.038, 9.726], [-0.059, 5.296, 9.789], [3.105, 5.319, 9.816], [6.154, 0.034, 9.817], [1.525, 2.706, 9.938], [-1.511, 7.965, 9.938], [-1.657, 4.373, 10.3], [3.131, 7.14, 10.312], [6.157, 1.878, 10.325], [4.701, 4.398, 10.328], [-0.066, 1.788, 10.466], [-3.101, 7.045, 10.466], [3.114, 1.801, 10.516], [0.083, 7.029, 10.53], [1.513, 4.555, 10.531], [6.058, 3.495, 12.19], [3.488, 7.343, 12.544], [1.243, 6.047, 12.612], [-3.59, 6.267, 12.766], [-0.977, 1.754, 12.767], [3.633, 2.093, 12.836], [-1.033, 4.725, 13.374], [1.429, 0.821, 13.485], [3.495, 4.645, 13.554], [5.774, 0.699, 13.557], [1.253, 6.041, 15.44], [-3.358, 6.046, 15.453], [-1.047, 2.046, 15.454], [3.584, 2.058, 15.588], [3.553, 4.729, 16.407], [5.886, 0.694, 16.406], [-1.05, 4.711, 16.338], [1.267, 0.718, 16.367], [1.234, 3.384, 17.285], [-1.055, 7.355, 17.279], [5.887, 3.385, 17.275], [3.58, 7.382, 17.287], [3.56, 4.712, 19.22], [5.877, 0.708, 19.218], [-1.054, 4.72, 19.2], [1.262, 0.718, 19.207], [1.275, 3.408, 19.978], [-1.018, 7.404, 19.969], [5.911, 3.402, 19.959], [3.611, 7.402, 19.981], [1.09, 5.898, 21.382], [3.396, 1.911, 21.376], [-3.525, 5.893, 21.387], [-1.196, 1.917, 21.363], [1.01, 3.072, 22.72], [-1.309, 7.077, 22.7], [5.613, 3.121, 22.691], [3.301, 7.073, 22.708], [3.317, 4.446, 23.551], [5.631, 0.473, 23.49], [-1.277, 4.444, 23.54], [1.009, 0.433, 23.546], [1.025, 3.086, 25.445], [-1.274, 7.101, 25.418], [5.633, 3.126, 25.411], [3.288, 7.098, 25.427], [3.34, 4.479, 26.282], [5.618, 0.525, 26.191], [-1.285, 4.476, 26.266], [1.002, 0.45, 26.271], [1.004, 5.465, 27.68], [3.3, 1.53, 27.628], [-3.582, 5.64, 27.524], [-1.309, 1.555, 27.608], [3.185, 3.99, 29.01], [5.605, 0.029, 28.88], [-1.262, 4.022, 29.016], [1.023, 0.039, 29.033], [0.949, 2.67, 29.877], [-1.293, 6.714, 29.771], [5.594, 2.793, 29.699], [3.33, 6.697, 29.717], [3.18, 3.984, 31.723], [5.637, 0.08, 31.526], [-1.278, 4.088, 31.742], [1.05, 0.053, 31.755]]}, "structure_relaxed_in_r2scan": {"lattice_angstrom": [[9.23, 0.0, 0.0], [-4.615, 7.993, 0.0], [5.849, -3.331, 48.954]], "species": ["Pt", "Pt", "Pt", "Pt", "Sn", "Sn", "Sn", "Sn", "Pt", "Pt", "Pt", "Pt", "Pt", "Pt", "Si", "Si", "Si", "Si", "Si", "Si", "Si", "Si", "Si", "C", "C", "C", "C", "C", "C", "C", "C", "C", "Si", "Si", "Si", "Si", "Si", "Si", "Si", "Si", "Si", "C", "C", "C", "C", "C", "C", "C", "C", "C", "Si", "Si", "Si", "Si", "Si", "Si", "Si", "Si", "Si", "C", "C", "C", "C", "C", "C", "C", "C", "C", "Si", "Si", "Si", "Si", "Si", "Si", "Si", "Si", "Si", "C", "C", "C", "C", "C", "C", "C", "C", "C", "Si", "Si", "Si", "Si", "Si", "Si", "Si", "Si", "Si", "C", "C", "C", "C", "C", "C", "C", "C", "C", "Si", "Si", "Si", "Si", "Si", "Si", "Si", "Si", "Si", "C", "C", "C", "C", "C", "C", "C", "C", "C", "Si", "Si", "Si", "Si", "Si", "Si", "Si", "Si", "Si", "C", "C", "C", "C", "C", "C", "C", "C", "C", "Si", "Si", "Si", "Si", "Si", "Si", "Si", "Si", "Si", "C", "C", "C", "C", "C", "C", "C", "C", "C", "Si", "Si", "Si", "Si", "Si", "Si", "Si", "Si", "Si", "C", "C", "C", "C", "C", "C", "C", "C", "C", "Si", "Si", "Si", "Si", "Si", "Si", "Si", "Si", "Si", "Pt", "Si", "Pt", "Pt", "Pt", "Pt", "Sn", "Sn", "Sn", "Sn", "Sn", "Sn", "Sn", "Sn", "Pt", "Pt", "Pt", "Pt", "Sn", "Sn", "Sn", "Sn", "Sn", "Sn", "Sn", "Sn", "Pt", "Pt", "Pt", "Pt", "Sn", "Sn", "Sn", "Sn", "Pt", "Pt", "Pt", "Pt", "Sn", "Sn", "Sn", "Sn", "Sn", "Sn", "Sn", "Sn", "Pt", "Pt", "Pt", "Pt", "Sn", "Sn", "Sn", "Sn", "Pt", "Pt", "Pt", "Pt", "Sn", "Sn", "Sn", "Sn", "Sn", "Sn", "Sn", "Sn"], "cartesian_positions_angstrom": [[2.104, 2.119, -16.514], [-0.21, 6.068, -16.528], [6.798, 2.13, -16.382], [4.446, 6.103, -16.143], [4.282, 0.662, -15.555], [2.128, 4.79, -15.451], [-0.115, 1.029, -15.288], [-2.254, 4.677, -15.292], [1.483, 2.712, -13.679], [-0.01, 5.259, -13.671], [4.86, 4.288, -13.628], [3.074, 7.374, -13.637], [5.812, 1.578, -13.648], [-3.236, 7.014, -13.592], [1.93, 0.905, -12.298], [-1.332, 6.56, -12.293], [-0.287, 3.375, -12.262], [2.953, 3.872, -12.239], [1.741, 5.952, -12.245], [4.391, 6.084, -12.251], [7.69, 1.194, -12.232], [6.435, 3.382, -12.233], [4.308, 0.723, -12.158], [1.545, 0.89, -10.417], [-1.534, 6.224, -10.415], [0.002, 3.552, -10.391], [4.593, 6.205, -10.404], [3.079, 3.542, -10.379], [1.528, 6.226, -10.38], [7.684, 0.9, -10.372], [6.167, 3.54, -10.376], [4.614, 0.891, -10.31], [-3.076, 7.106, -9.802], [0.012, 1.778, -9.767], [-1.528, 4.452, -9.768], [1.535, 4.44, -9.757], [3.06, 7.112, -9.763], [4.615, 4.424, -9.766], [3.073, 1.778, -9.74], [-0.002, 7.106, -9.74], [6.147, 1.772, -9.731], [-3.08, 7.104, -7.899], [0.006, 1.775, -7.876], [-1.536, 4.446, -7.877], [3.077, 7.105, -7.877], [1.534, 4.439, -7.868], [4.618, 4.439, -7.879], [3.07, 1.78, -7.856], [0.0, 7.098, -7.856], [6.155, 1.777, -7.853], [0.002, -0.001, -7.247], [-3.075, 5.332, -7.248], [3.072, -0.003, -7.242], [3.076, 5.327, -7.244], [-1.534, 2.667, -7.24], [1.536, 2.666, -7.231], [-0.001, 5.327, -7.231], [6.153, -0.002, -7.232], [4.612, 2.665, -7.232], [0.0, -0.0, -5.351], [7.693, 2.666, -5.347], [6.153, 5.33, -5.351], [-1.541, 7.992, -5.347], [1.536, 2.666, -5.341], [-0.001, 5.328, -5.341], [1.538, 7.992, -5.342], [4.614, 2.666, -5.342], [3.077, 5.329, -5.349], [3.077, 7.105, -4.719], [6.154, 1.777, -4.718], [4.615, 4.442, -4.719], [-3.078, 7.105, -4.72], [-0.0, 1.776, -4.718], [-1.539, 4.441, -4.718], [-0.002, 7.104, -4.718], [3.075, 1.776, -4.718], [1.538, 4.441, -4.717], [3.077, 7.105, -2.831], [6.153, 1.776, -2.831], [4.615, 4.441, -2.831], [-3.077, 7.105, -2.831], [0.0, 1.776, -2.831], [-1.538, 4.441, -2.831], [0.0, 7.105, -2.831], [3.077, 1.776, -2.831], [1.538, 4.441, -2.831], [1.538, 6.217, -2.204], [4.615, 0.888, -2.204], [3.077, 3.553, -2.204], [4.615, 6.217, -2.204], [7.692, 0.888, -2.204], [6.153, 3.553, -2.204], [-1.538, 6.217, -2.204], [1.538, 0.888, -2.204], [0.0, 3.553, -2.204], [1.538, 6.217, -0.317], [4.615, 0.888, -0.317], [3.077, 3.553, -0.317], [4.615, 6.217, -0.317], [7.692, 0.888, -0.317], [6.153, 3.553, -0.317], [-1.538, 6.217, -0.317], [1.538, 0.888, -0.317], [0.0, 3.553, -0.317], [0.0, 0.0, 0.314], [7.692, 2.664, 0.314], [6.153, 5.329, 0.314], [-1.538, 7.993, 0.314], [1.538, 2.664, 0.314], [0.0, 5.329, 0.314], [1.538, 7.993, 0.314], [4.615, 2.664, 0.314], [3.077, 5.329, 0.314], [0.0, 0.0, 2.206], [7.692, 2.664, 2.206], [6.153, 5.329, 2.206], [-1.538, 7.993, 2.206], [1.538, 2.664, 2.206], [0.0, 5.329, 2.206], [1.538, 7.993, 2.206], [4.615, 2.664, 2.206], [3.077, 5.329, 2.206], [1.538, 6.217, 2.831], [4.615, 0.888, 2.831], [3.077, 3.553, 2.831], [4.615, 6.217, 2.831], [7.692, 0.888, 2.831], [6.153, 3.553, 2.831], [-1.538, 6.217, 2.831], [1.538, 0.888, 2.831], [0.0, 3.553, 2.831], [1.539, 6.218, 4.734], [4.608, 0.888, 4.726], [3.072, 3.547, 4.726], [4.618, 6.222, 4.721], [7.696, 0.889, 4.721], [6.152, 3.552, 4.708], [-1.534, 6.221, 4.712], [1.541, 0.89, 4.711], [0.006, 3.555, 4.712], [3.079, 7.107, 5.364], [6.151, 1.774, 5.336], [4.611, 4.441, 5.336], [-3.065, 7.115, 5.345], [0.013, 1.782, 5.344], [-1.535, 4.443, 5.323], [-0.003, 7.108, 5.367], [3.065, 1.77, 5.371], [1.539, 4.438, 5.367], [-1.537, 4.443, 7.189], [4.609, 4.441, 7.21], [6.15, 1.774, 7.21], [0.023, 1.79, 7.226], [-3.055, 7.122, 7.227], [3.086, 7.112, 7.266], [3.057, 1.767, 7.284], [1.539, 4.44, 7.273], [0.0, 7.107, 7.272], [-1.531, 2.664, 7.797], [-3.076, 5.339, 7.796], [4.61, 2.663, 7.835], [0.033, 0.022, 7.864], [-0.018, 5.319, 7.875], [3.087, 5.321, 7.893], [6.15, 0.016, 7.892], [1.532, 2.679, 7.959], [-1.528, 7.984, 7.957], [7.701, 2.66, 9.654], [-3.08, 5.346, 9.651], [4.598, 2.657, 9.703], [0.064, 0.041, 9.728], [-0.053, 5.299, 9.771], [3.104, 5.322, 9.807], [6.161, 0.03, 9.804], [1.528, 2.705, 9.947], [-1.509, 7.967, 9.945], [-1.628, 4.394, 10.309], [3.138, 7.141, 10.308], [6.173, 1.85, 10.358], [4.688, 4.423, 10.358], [-0.062, 1.785, 10.462], [-3.103, 7.054, 10.458], [3.11, 1.797, 10.518], [0.088, 7.028, 10.522], [1.513, 4.556, 10.525], [5.984, 3.469, 12.232], [3.416, 7.314, 12.532], [1.177, 6.023, 12.6], [-3.659, 6.252, 12.712], [-1.016, 1.721, 12.732], [3.601, 2.074, 12.835], [-1.021, 4.628, 13.307], [1.397, 0.793, 13.44], [3.438, 4.637, 13.528], [5.742, 0.647, 13.535], [1.231, 6.012, 15.444], [-3.359, 5.996, 15.408], [-1.057, 2.035, 15.426], [3.583, 2.042, 15.574], [3.552, 4.698, 16.388], [5.872, 0.672, 16.386], [-1.073, 4.68, 16.332], [1.267, 0.691, 16.301], [1.229, 3.361, 17.269], [-1.07, 7.324, 17.266], [5.88, 3.356, 17.274], [3.585, 7.356, 17.246], [3.565, 4.702, 19.182], [5.864, 0.686, 19.17], [-1.051, 4.702, 19.163], [1.258, 0.706, 19.134], [1.269, 3.383, 19.955], [-1.043, 7.369, 19.947], [5.918, 3.367, 19.942], [3.598, 7.39, 19.927], [1.067, 5.869, 21.394], [3.377, 1.881, 21.364], [-3.526, 5.892, 21.372], [-1.198, 1.886, 21.346], [0.982, 3.078, 22.702], [-1.304, 7.085, 22.688], [5.604, 3.11, 22.669], [3.309, 7.079, 22.668], [3.312, 4.436, 23.541], [5.632, 0.454, 23.498], [-1.302, 4.442, 23.555], [1.009, 0.42, 23.558], [1.004, 3.102, 25.407], [-1.282, 7.113, 25.401], [5.608, 3.126, 25.38], [3.273, 7.104, 25.392], [3.315, 4.471, 26.255], [5.614, 0.533, 26.189], [-1.311, 4.47, 26.274], [0.992, 0.464, 26.272], [1.015, 5.5, 27.657], [3.307, 1.586, 27.593], [-3.601, 5.65, 27.53], [-1.293, 1.616, 27.552], [3.258, 4.07, 29.002], [5.618, 0.07, 28.883], [-1.228, 4.063, 29.03], [1.064, 0.081, 29.039], [1.006, 2.719, 29.897], [-1.268, 6.745, 29.789], [5.623, 2.801, 29.703], [3.35, 6.755, 29.722], [3.246, 4.049, 31.694], [5.664, 0.122, 31.537], [-1.237, 4.133, 31.738], [1.094, 0.098, 31.753]]}}, {"contact_face": "(0001)", "contact_strains_percent": [-6.9, -6.9], "area_angstrom2": 57.4, "formula": "C63Pt27Si70Sn36", "electron_barrier_eV": 1.41, "hole_barrier_eV": 1.5, "interface_energy_J_per_m2": 1.03, "rough_electron_barrier_at_the_opposite_face_eV": 1.02, "k_mesh": [4, 4, 1], "largest_force_eV_per_angstrom": 0.093, "relaxation_settled": true, "thickest_mixed_layer_angstrom": 0.0, "contact_atoms": 63, "contact_atoms_over_3.6_angstrom_from_the_semiconductors": 48, "structure_from_the_learned_potential": {"lattice_angstrom": [[-1.538, 7.993, 0.0], [-6.153, -5.329, 0.0], [0.472, -3.125, 47.652]], "species": ["Pt", "Pt", "Pt", "Pt", "Sn", "Sn", "Sn", "Sn", "Pt", "Pt", "Pt", "Pt", "Si", "Si", "Si", "Si", "Si", "Si", "Si", "C", "C", "C", "C", "C", "C", "C", "Si", "Si", "Si", "Si", "Si", "Si", "Si", "C", "C", "C", "C", "C", "C", "C", "Si", "Si", "Si", "Si", "Si", "Si", "Si", "C", "C", "C", "C", "C", "C", "C", "Si", "Si", "Si", "Si", "Si", "Si", "Si", "C", "C", "C", "C", "C", "C", "C", "Si", "Si", "Si", "Si", "Si", "Si", "Si", "C", "C", "C", "C", "C", "C", "C", "Si", "Si", "Si", "Si", "Si", "Si", "Si", "C", "C", "C", "C", "C", "C", "C", "Si", "Si", "Si", "Si", "Si", "Si", "Si", "C", "C", "C", "C", "C", "C", "C", "Si", "Si", "Si", "Si", "Si", "Si", "Si", "C", "C", "C", "C", "C", "C", "C", "Si", "Si", "Si", "Si", "Si", "Si", "Si", "C", "C", "C", "C", "C", "C", "C", "Si", "Si", "Si", "Si", "Si", "Si", "Si", "Sn", "Pt", "Pt", "Pt", "Sn", "Sn", "Sn", "Sn", "Sn", "Sn", "Sn", "Pt", "Pt", "Pt", "Pt", "Sn", "Sn", "Sn", "Sn", "Pt", "Pt", "Pt", "Pt", "Sn", "Sn", "Sn", "Sn", "Sn", "Sn", "Sn", "Sn", "Pt", "Pt", "Pt", "Pt", "Sn", "Sn", "Sn", "Sn", "Pt", "Pt", "Pt", "Pt", "Sn", "Sn", "Sn", "Sn", "Sn", "Sn", "Sn", "Sn"], "cartesian_positions_angstrom": [[-1.539, 4.435, -16.779], [-3.915, -2.17, -16.573], [-4.524, 1.798, -16.548], [-0.786, 0.343, -16.562], [-6.322, -2.705, -15.304], [-6.81, 1.198, -15.295], [-3.792, 4.157, -15.299], [-3.074, -0.014, -15.057], [-1.54, 4.437, -13.753], [-4.742, 2.288, -13.648], [-4.232, -2.585, -13.654], [-0.266, 0.292, -13.65], [-2.874, 3.06, -12.348], [-5.835, -1.355, -12.348], [-2.065, 6.279, -12.348], [-6.157, 3.552, -12.299], [-2.884, -1.49, -12.129], [-4.461, 0.573, -12.126], [-1.89, 0.905, -12.125], [-6.124, -1.759, -10.47], [-3.075, 3.515, -10.469], [-1.572, 6.233, -10.47], [-6.155, 3.552, -10.439], [-3.082, -1.767, -10.296], [-4.603, 0.886, -10.294], [-1.547, 0.878, -10.293], [-1.539, 4.44, -9.848], [-4.597, 4.425, -9.801], [-6.152, -3.531, -9.799], [-6.175, 1.766, -9.801], [-4.62, -0.894, -9.693], [-1.535, -0.89, -9.692], [-3.08, 1.781, -9.691], [-1.54, 4.44, -7.928], [-4.611, 4.424, -7.899], [-6.17, 1.779, -7.899], [-6.143, -3.541, -7.897], [-4.622, -0.892, -7.832], [-1.534, -0.892, -7.831], [-3.078, 1.782, -7.831], [-6.168, 0.003, -7.246], [-3.074, 5.315, -7.245], [-1.53, 2.673, -7.245], [-4.626, 2.66, -7.235], [-4.607, -2.672, -7.235], [-6.152, -5.319, -7.235], [-3.078, -0.001, -7.21], [-4.613, -2.669, -5.345], [-6.163, 0.003, -5.351], [-3.077, -0.0, -5.33], [-4.622, 2.664, -5.344], [0.001, 0.005, -5.345], [-1.532, 2.669, -5.35], [-3.077, 5.32, -5.351], [-6.152, -3.552, -4.716], [-1.539, 4.44, -4.716], [-4.62, -0.888, -4.719], [-6.156, 1.777, -4.716], [-1.537, -0.892, -4.719], [-3.076, 1.78, -4.719], [-4.616, 4.438, -4.716], [-6.153, -3.553, -2.831], [-1.538, 4.441, -2.831], [-4.615, -0.888, -2.831], [-6.153, 1.776, -2.831], [-1.538, -0.888, -2.831], [-3.077, 1.776, -2.831], [-4.615, 4.441, -2.831], [-1.538, 0.888, -2.204], [-3.077, 3.553, -2.204], [-6.153, -1.776, -2.204], [-1.538, 6.217, -2.204], [-3.077, -1.776, -2.204], [-4.615, 0.888, -2.204], [-6.153, 3.553, -2.204], [-1.538, 0.888, -0.317], [-3.077, 3.553, -0.317], [-6.153, -1.776, -0.317], [-1.538, 6.217, -0.317], [-3.077, -1.776, -0.317], [-4.615, 0.888, -0.317], [-6.153, 3.553, -0.317], [-4.615, -2.664, 0.314], [-6.153, 0.0, 0.314], [-3.077, 0.0, 0.314], [-4.615, 2.664, 0.314], [0.0, 0.0, 0.314], [-1.538, 2.664, 0.314], [-3.077, 5.329, 0.314], [-4.615, -2.664, 2.206], [-6.153, 0.0, 2.206], [-3.077, 0.0, 2.206], [-4.615, 2.664, 2.206], [0.0, 0.0, 2.206], [-1.538, 2.664, 2.206], [-3.077, 5.329, 2.206], [-1.538, 0.888, 2.831], [-3.077, 3.553, 2.831], [-6.153, -1.776, 2.831], [-1.538, 6.217, 2.831], [-3.077, -1.776, 2.831], [-4.615, 0.888, 2.831], [-6.153, 3.553, 2.831], [-1.538, 0.888, 4.721], [-3.076, 3.553, 4.72], [-6.152, -1.776, 4.72], [-1.537, 6.217, 4.72], [-3.075, -1.775, 4.72], [-4.614, 0.891, 4.722], [-6.152, 3.554, 4.722], [-6.154, -3.553, 5.348], [-1.538, 4.439, 5.346], [-4.614, -0.886, 5.345], [-6.154, 1.778, 5.349], [-1.536, -0.888, 5.348], [-3.073, 1.778, 5.35], [-4.613, 4.442, 5.348], [-1.538, 4.439, 7.233], [-1.534, -0.889, 7.236], [-4.616, -0.886, 7.234], [-6.154, -3.552, 7.238], [-6.158, 1.781, 7.242], [-4.609, 4.443, 7.241], [-3.068, 1.78, 7.244], [-4.614, 2.664, 7.856], [-3.069, -0.003, 7.858], [-6.163, -0.001, 7.86], [-4.618, -2.666, 7.859], [-3.064, 5.334, 7.878], [-0.009, 0.007, 7.885], [-1.525, 2.673, 7.886], [-3.076, -0.0, 9.749], [-6.173, -0.004, 9.751], [-4.613, -2.663, 9.752], [-4.617, 2.657, 9.764], [-3.058, 5.333, 9.769], [-0.02, 0.009, 9.781], [-1.512, 2.676, 9.791], [-4.621, -0.871, 10.334], [-3.064, 1.775, 10.35], [-4.605, 4.445, 10.349], [-6.167, 1.771, 10.359], [-1.56, -0.896, 10.496], [-6.124, -3.551, 10.497], [-1.537, 4.446, 10.502], [-2.37, 1.683, 12.893], [-1.6, 4.387, 12.888], [-5.832, -3.552, 12.898], [-1.714, -0.924, 12.919], [-6.739, 1.763, 12.934], [-4.848, -1.02, 12.942], [-4.364, 4.608, 12.943], [-5.65, 0.467, 15.448], [-4.93, -3.541, 15.506], [-2.609, 3.08, 15.47], [-1.846, -0.889, 15.572], [-1.789, 5.287, 16.834], [-4.897, 2.679, 16.873], [-1.091, 1.335, 16.945], [-4.16, -1.334, 16.924], [-4.131, 4.898, 18.226], [-7.223, 2.203, 18.222], [-3.383, 0.883, 18.288], [-6.446, -1.791, 18.308], [-1.837, 5.329, 19.738], [-4.922, 2.664, 19.735], [-1.066, 1.314, 19.8], [-4.142, -1.334, 19.79], [-1.827, -0.909, 20.91], [-4.905, -3.566, 20.901], [-2.615, 3.112, 20.874], [-5.692, 0.452, 20.896], [-1.846, 5.307, 22.778], [-4.905, 2.665, 22.774], [-1.074, 1.328, 22.772], [-4.143, -1.345, 22.763], [-1.84, -0.9, 23.94], [-4.915, -3.56, 23.941], [-2.609, 3.095, 23.96], [-5.683, 0.434, 23.904], [-4.144, 4.872, 25.391], [-7.222, 2.219, 25.355], [-3.364, 0.87, 25.366], [-6.459, -1.797, 25.366], [-1.818, -0.908, 26.816], [-4.92, -3.554, 26.818], [-2.62, 3.078, 26.835], [-5.684, 0.43, 26.74], [-1.792, 5.297, 27.957], [-4.958, 2.618, 27.962], [-1.065, 1.311, 27.996], [-4.148, -1.302, 27.95], [-1.805, -0.991, 29.832], [-4.86, -3.499, 29.831], [-2.688, 3.098, 29.823], [-5.679, 0.414, 29.944]]}, "structure_relaxed_in_r2scan": {"lattice_angstrom": [[-1.538, 7.993, 0.0], [-6.153, -5.329, 0.0], [0.463, -3.151, 47.64]], "species": ["Pt", "Pt", "Pt", "Pt", "Sn", "Sn", "Sn", "Sn", "Pt", "Pt", "Pt", "Pt", "Si", "Si", "Si", "Si", "Si", "Si", "Si", "C", "C", "C", "C", "C", "C", "C", "Si", "Si", "Si", "Si", "Si", "Si", "Si", "C", "C", "C", "C", "C", "C", "C", "Si", "Si", "Si", "Si", "Si", "Si", "Si", "C", "C", "C", "C", "C", "C", "C", "Si", "Si", "Si", "Si", "Si", "Si", "Si", "C", "C", "C", "C", "C", "C", "C", "Si", "Si", "Si", "Si", "Si", "Si", "Si", "C", "C", "C", "C", "C", "C", "C", "Si", "Si", "Si", "Si", "Si", "Si", "Si", "C", "C", "C", "C", "C", "C", "C", "Si", "Si", "Si", "Si", "Si", "Si", "Si", "C", "C", "C", "C", "C", "C", "C", "Si", "Si", "Si", "Si", "Si", "Si", "Si", "C", "C", "C", "C", "C", "C", "C", "Si", "Si", "Si", "Si", "Si", "Si", "Si", "C", "C", "C", "C", "C", "C", "C", "Si", "Si", "Si", "Si", "Si", "Si", "Si", "Sn", "Pt", "Pt", "Pt", "Sn", "Sn", "Sn", "Sn", "Sn", "Sn", "Sn", "Pt", "Pt", "Pt", "Pt", "Sn", "Sn", "Sn", "Sn", "Pt", "Pt", "Pt", "Pt", "Sn", "Sn", "Sn", "Sn", "Sn", "Sn", "Sn", "Sn", "Pt", "Pt", "Pt", "Pt", "Sn", "Sn", "Sn", "Sn", "Pt", "Pt", "Pt", "Pt", "Sn", "Sn", "Sn", "Sn", "Sn", "Sn", "Sn", "Sn"], "cartesian_positions_angstrom": [[-1.536, 4.448, -16.799], [-3.907, -2.116, -16.488], [-4.545, 1.825, -16.585], [-0.798, 0.377, -16.555], [-6.337, -2.671, -15.266], [-6.818, 1.196, -15.282], [-3.768, 4.164, -15.266], [-3.079, 0.053, -15.011], [-1.533, 4.455, -13.714], [-4.699, 2.242, -13.678], [-4.217, -2.586, -13.654], [-0.309, 0.312, -13.672], [-2.858, 3.041, -12.35], [-5.806, -1.355, -12.347], [-2.092, 6.303, -12.349], [-6.15, 3.528, -12.352], [-2.903, -1.498, -12.109], [-4.455, 0.574, -12.107], [-1.894, 0.885, -12.104], [-6.12, -1.758, -10.465], [-3.074, 3.508, -10.471], [-1.577, 6.234, -10.469], [-6.154, 3.545, -10.472], [-3.087, -1.765, -10.278], [-4.6, 0.884, -10.278], [-1.549, 0.867, -10.278], [-1.538, 4.438, -9.858], [-4.604, 4.421, -9.813], [-6.146, -3.54, -9.812], [-6.174, 1.768, -9.81], [-4.623, -0.896, -9.682], [-1.534, -0.897, -9.682], [-3.078, 1.779, -9.684], [-1.539, 4.438, -7.93], [-4.612, 4.421, -7.902], [-6.169, 1.778, -7.9], [-6.141, -3.546, -7.902], [-4.624, -0.893, -7.823], [-1.533, -0.898, -7.823], [-3.075, 1.782, -7.824], [-6.169, 0.003, -7.248], [-3.075, 5.309, -7.248], [-1.525, 2.672, -7.248], [-4.626, 2.66, -7.238], [-4.608, -2.677, -7.239], [-6.149, -5.322, -7.238], [-3.077, -0.003, -7.21], [-4.61, -2.671, -5.346], [-6.162, 0.003, -5.351], [-3.077, -0.001, -5.329], [-4.621, 2.661, -5.345], [0.002, 0.005, -5.345], [-1.53, 2.668, -5.351], [-3.076, 5.318, -5.351], [-6.15, -3.552, -4.716], [-1.539, 4.44, -4.717], [-4.619, -0.89, -4.72], [-6.157, 1.776, -4.716], [-1.536, -0.893, -4.72], [-3.075, 1.779, -4.72], [-4.615, 4.436, -4.716], [-6.153, -3.553, -2.831], [-1.538, 4.441, -2.831], [-4.615, -0.888, -2.831], [-6.153, 1.776, -2.831], [-1.538, -0.888, -2.831], [-3.077, 1.776, -2.831], [-4.615, 4.441, -2.831], [-1.538, 0.888, -2.204], [-3.077, 3.553, -2.204], [-6.153, -1.776, -2.204], [-1.538, 6.217, -2.204], [-3.077, -1.776, -2.204], [-4.615, 0.888, -2.204], [-6.153, 3.553, -2.204], [-1.538, 0.888, -0.317], [-3.077, 3.553, -0.317], [-6.153, -1.776, -0.317], [-1.538, 6.217, -0.317], [-3.077, -1.776, -0.317], [-4.615, 0.888, -0.317], [-6.153, 3.553, -0.317], [-4.615, -2.664, 0.314], [-6.153, 0.0, 0.314], [-3.077, 0.0, 0.314], [-4.615, 2.664, 0.314], [0.0, 0.0, 0.314], [-1.538, 2.664, 0.314], [-3.077, 5.329, 0.314], [-4.615, -2.664, 2.206], [-6.153, 0.0, 2.206], [-3.077, 0.0, 2.206], [-4.615, 2.664, 2.206], [0.0, 0.0, 2.206], [-1.538, 2.664, 2.206], [-3.077, 5.329, 2.206], [-1.538, 0.888, 2.831], [-3.077, 3.553, 2.831], [-6.153, -1.776, 2.831], [-1.538, 6.217, 2.831], [-3.077, -1.776, 2.831], [-4.615, 0.888, 2.831], [-6.153, 3.553, 2.831], [-1.537, 0.893, 4.718], [-3.076, 3.558, 4.716], [-6.152, -1.772, 4.716], [-1.537, 6.222, 4.717], [-3.075, -1.771, 4.718], [-4.614, 0.895, 4.72], [-6.151, 3.559, 4.718], [-6.152, -3.547, 5.348], [-1.538, 4.445, 5.344], [-4.614, -0.882, 5.346], [-6.153, 1.784, 5.349], [-1.536, -0.883, 5.348], [-3.073, 1.784, 5.349], [-4.612, 4.448, 5.349], [-1.538, 4.448, 7.228], [-1.535, -0.879, 7.234], [-4.616, -0.877, 7.231], [-6.149, -3.542, 7.235], [-6.155, 1.791, 7.239], [-4.608, 4.452, 7.24], [-3.068, 1.79, 7.24], [-4.612, 2.674, 7.862], [-3.071, 0.008, 7.859], [-6.163, 0.01, 7.856], [-4.613, -2.655, 7.865], [-3.064, 5.342, 7.879], [-0.007, 0.017, 7.884], [-1.522, 2.681, 7.879], [-3.069, 0.016, 9.748], [-6.172, 0.012, 9.747], [-4.604, -2.644, 9.76], [-4.61, 2.675, 9.781], [-3.055, 5.344, 9.772], [-0.013, 0.021, 9.781], [-1.505, 2.684, 9.785], [-4.62, -0.848, 10.325], [-3.055, 1.788, 10.341], [-4.598, 4.462, 10.363], [-6.162, 1.782, 10.345], [-1.555, -0.882, 10.48], [-6.115, -3.539, 10.484], [-1.537, 4.453, 10.467], [-2.341, 1.704, 12.871], [-1.598, 4.409, 12.849], [-5.809, -3.55, 12.906], [-1.728, -0.894, 12.903], [-6.78, 1.769, 12.908], [-4.869, -0.991, 12.897], [-4.391, 4.662, 12.97], [-5.643, 0.44, 15.458], [-4.917, -3.58, 15.528], [-2.645, 3.031, 15.527], [-1.864, -0.927, 15.572], [-1.783, 5.252, 16.81], [-4.927, 2.635, 16.888], [-1.085, 1.295, 16.93], [-4.165, -1.357, 16.922], [-4.133, 4.875, 18.184], [-7.237, 2.174, 18.214], [-3.377, 0.848, 18.265], [-6.444, -1.827, 18.285], [-1.844, 5.292, 19.709], [-4.914, 2.641, 19.734], [-1.062, 1.291, 19.805], [-4.141, -1.36, 19.8], [-1.821, -0.938, 20.883], [-4.901, -3.588, 20.883], [-2.613, 3.09, 20.868], [-5.705, 0.431, 20.858], [-1.849, 5.307, 22.774], [-4.915, 2.634, 22.769], [-1.068, 1.299, 22.746], [-4.14, -1.362, 22.75], [-1.84, -0.894, 23.945], [-4.91, -3.566, 23.932], [-2.599, 3.09, 23.921], [-5.68, 0.422, 23.918], [-4.139, 4.867, 25.365], [-7.228, 2.209, 25.357], [-3.362, 0.861, 25.355], [-6.462, -1.805, 25.351], [-1.823, -0.946, 26.857], [-4.927, -3.569, 26.813], [-2.622, 3.058, 26.813], [-5.684, 0.405, 26.755], [-1.791, 5.248, 27.969], [-4.955, 2.601, 27.953], [-1.075, 1.296, 27.988], [-4.17, -1.332, 27.973], [-1.814, -0.991, 29.826], [-4.858, -3.528, 29.836], [-2.708, 3.093, 29.856], [-5.692, 0.461, 29.955]]}}], "notes_on_the_results": {"notes": ["the search could add or remove atoms at the chemical potentials given, as if from a reservoir, and the interface energy includes what that gained; had the two crystals been their only source, with pure elements left over, the same cells would give 1.90 J/m², or less if those elements reacted in turn"]}, "run_times": ["structure search with the learned potential PET-MAD, 2 runs (196 to 251 atoms): 1,185 to 1,200 s each on 16 vCPUs (AMD EPYC).", "r²SCAN relaxation in our DFT code, 2 runs (196 to 251 atoms): 391 to 431 s each on 16 vCPUs (AMD EPYC, Intel Xeon).", "r²SCAN single point in our DFT code (251 atoms): 771 s on 60 vCPUs (Intel Xeon).", "r²SCAN single point in our DFT code (196 atoms): 318 s on 16 vCPUs (AMD EPYC)."]}